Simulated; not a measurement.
{"formula": "Ba3AgAl4", "space_group": "Pmmn", "property": "optical response and colour of a metal", "method": {"name": "r²SCAN", "program": "dft", "known_error": "In our tests on 21 metals, its reflectance near 633 nm missed the measured one by 4 percentage points in the median, but by 19 to 28 in copper, TiN and AuAl₂, and in an earlier test by 38 in VN."}, "notes": ["The spectrum is that of independent particles, without local fields or spin–orbit coupling. The free electrons' damping isn't calculated, but taken as 0.1 eV. The transitions between bands are smeared by 0.1 eV, and their lifetimes, which would smooth peaks and dips, are left out.", "A reflectance is a flat surface's at normal incidence, and the colour is that of its mirror reflection in daylight. They and ε are means over polarisations. The film is free-standing and has that mean ε, and the sunlight is AM1.5G. The sphere is far smaller than the wavelength, and a value for a range is a mean over photon energy.", "The lowest plasmon is taken as the first energy at which ε₁ rises through zero with an ε₂ under 2, or under 5 if that zero is sharp. The strongest peak of energy loss can lie far higher. Over 8 eV ε₁ often grazes zero, so the plasmon can be many eV wide, and another zero could have counted. Its energy hasn't been tested against measurement."], "values": {"unscreened_plasma_energy_of_free_electrons_eV": 2.09, "least_unscreened_plasma_energy_over_polarisations_eV": 0.8, "polarisation_of_plasmon_and_onset": "along a", "lowest_plasmon_eV": 9.85, "interband_onset_eV": null, "reflectance_percent": {"450 nm": 49, "550 nm": 49, "633 nm": 51, "650 nm": 52}, "permittivity_at_633_nm": {"ε1": 0.62, "ε2": 17}, "interband_ε2": {"0.5 eV": 27, "0.75 eV": 23, "1 eV": 27, "1.25 eV": 25, "1.5 eV": 20, "2 eV": 17, "3 eV": 10, "5 eV": 4.4}, "colour_CIELAB": {"L*": 76, "a*": 2, "b*": 1, "C*": 2}, "sunlight_absorbed_by_an_opaque_piece_percent": 48, "daylight_through_a_10_nm_film_percent": 29, "width_of_hyperbolic_range_eV": 0.0, "absorption_of_a_small_sphere_in_water_um2_per_um3": {"400 to 700 nm": 19, "700 to 1350 nm": 5.5}, "mean_interband_ε2_from_800_to_2500_nm": 25}, "structure": {"origin_choice": 2, "cell": {"a": 6.188, "b": 12.814, "c": 6.464}, "sites": [["Ba", "2a", 0.25, 0.25, 0.0308], ["Ba", "4e", 0.25, 0.5039, 0.6873], ["Ag", "2b", 0.25, 0.75, 0.8173], ["Al", "4e", 0.25, 0.6421, 0.1881], ["Al", "4f", 0.5103, 0.25, 0.5347]], "relaxed_in": "r²SCAN", "starting_structure": "a calculated one from the Alexandria database"}, "ground_state": {"method": "r²SCAN", "program": "dft", "energy_above_hull_meV_per_atom": 46, "magnetic_order": "none"}, "notes_on_the_results": {"notes": ["The free electrons' plasma energy is 2.09 eV (3.0 along a, 0.8 along b and 1.9 along c). The plasmon is given for light polarised along a, where the crystal conducts best. That polarisation's ε₁ first rises through zero at 0.62 eV, but with an ε₂ of 26 that is too damped to count as a plasmon. The lowest zero that is sharp, or has little loss, is the plasmon at 9.85 eV.", "Up to 8 eV, the mean ε₂ of the transitions between bands has a local peak of 27 at 1.0 eV. For light polarised along a, the ε₂ of the transitions between bands is already over 1 at 0.3 eV, the lowest energy that is looked at, so no onset is given. A clear window, in which it stays under 1 just above the plasmon, is looked for only where the plasmon lies under 5 eV.", "At 633 nm, by axis, ε is −2.5 + 14i along a, 0.03 + 21i along b and 4.3 + 17i along c. Depending on the polarisation, it reflects 51% along a, 55% along b and 48% along c, a contrast of 7 points.", "The absorption of a small sphere of it in water has no strong, clear peak between 0.5 and 5 eV, but rises to 120 μm² per μm³ by 5 eV. The sphere's plasmon needs ε₁ near −3.5 and a small ε₂.", "From 1.28 eV to 2.63 eV, ε₁ is negative for one polarisation and positive for another, and that is the widest of several such stretches. But to count as hyperbolic it has to be larger in size than ε₂ in both, and no such range is 0.05 eV wide. Within that stretch it comes nearest at 1.56 eV, where ε is −4.8 + 20i along a, 8.4 + 23i along b and 6.2 + 16i along c."]}, "run_times": {"this_property": ["r²SCAN single point with independent-particle optics (16 atoms, 144 k-points, 72-point k-mesh for the optics, 229 bands, k·p interpolation between the k-points): 75 s on 16 vCPUs (AMD EPYC)."]}}